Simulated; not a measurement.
{"formula": "Ca2NiAl4Si2", "space_group": "I4/mmm", "property": "Bader charges", "method": {"name": "r²SCAN, with Bader's analysis of the density", "program": "our DFT code", "known_error": "In our tests on over 100 crystals, our DFT code's and VASP's mean charges of an element differed by 0.01 e in the median, and by about 0.3 e at most, in perchlorates, where our DFT code's match a calculation with all the electrons."}, "notes": ["A Bader charge is not an oxidation state: in a salt it's usually smaller, and in an alloy it also counts how the atoms share the space.", "Our own script averages the atoms' charges, and gives any maximum of the density on a bond between two like atoms of a non-metal or metalloid to those atoms.", "Electrons between the atoms, as in an electride, count as an atom's unless the density has a maximum there."], "values": {"mean_charges_e": {"Ca": 1.31, "Ni": -4.05, "Al": 1.62, "Si": -2.52}, "mean_basin_volumes_Å3": {"Ca": 14.4, "Ni": 31.3, "Al": 8.6, "Si": 36.4}}, "structure": {"cell": {"a": 4.121, "c": 19.726}, "sites": [["Ca", "4e", 0, 0, 0.1872], ["Ni", "2a", 0, 0, 0], ["Al", "8g", 0, 0.5, 0.0664], ["Si", "4e", 0, 0, 0.3487]], "relaxed_in": "r²SCAN", "starting_structure": "a calculated one, made by putting other elements into a structure from the Materials Project or the Crystallography Open Database and relaxing it with the learned potential PET-OMat"}, "ground_state": {"method": "r²SCAN", "program": "our DFT code", "energy_above_hull_meV_per_atom": 0, "magnetic_order": "none"}, "run_times": {"this_property": ["Our DFT code, r²SCAN single point with Bader charges (9 atoms, 576 k-points): 20 s on 4 vCPUs (AMD EPYC)."]}}